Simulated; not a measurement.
{"formula": "LiSrBO3", "space_group": "P2_1/c", "property": "relaxed structure and ground state", "method": {"name": "vdW-DF2", "program": "VASP 6.6.1", "in_general": "The crystal is relaxed with density functional theory in VASP, a plane-wave PAW code, using vdW-DF2, a nonlocal van der Waals functional, with spin. DFT starts from a learned potential's guess (PET-MAD or PET-OMat) where that lies near the starting structure, and from the starting structure too where the guess goes far. A few collinear magnetic orders are tried wherever a moment survives, and the relaxation keeps the starting symmetry unless such an order lowers it. All this is at 0 K, for perfectly ordered crystals, without zero-point energy, spin–orbit coupling or a Hubbard U. VASP gives the energies, forces and stresses, and our own optimiser moves the atoms and the cell, with the stress corrected for the finite cutoff."}, "structure": {"cell": {"a": 6.697, "b": 6.741, "c": 7.927, "beta": 123.45}, "sites": [["Li", "4e", 0.0905, 0.0956, 0.1904], ["Sr", "4e", 0.3349, 0.6201, 0.129], ["B", "4e", 0.2377, 0.1299, 0.9274], ["O", "4e", 0.0641, 0.1038, 0.7203], ["O", "4e", 0.2532, 0.5086, 0.5645], ["O", "4e", 0.3885, 0.2067, 0.4925]], "relaxed_in": "vdW-DF2", "starting_structure": "a measured one from the Crystallography Open Database", "before_relaxation": {"space_group": "P2_1/c", "cell": {"a": 6.48, "b": 6.68, "c": 7.702, "beta": 123.11}, "sites": [["Li", "4e", 0.0928, 0.0914, 0.193], ["Sr", "4e", 0.3344, 0.6238, 0.1324], ["B", "4e", 0.2384, 0.1326, 0.927], ["O", "4e", 0.0618, 0.1105, 0.7178], ["O", "4e", 0.2596, 0.5103, 0.5633], ["O", "4e", 0.3867, 0.2007, 0.494]]}}, "values": {"volume_Å3_per_atom": 12.44, "density_g_per_cm3": 3.41, "formation_energy_eV_per_atom": -2.963, "band_gap_eV": 4.25, "least_direct_gap_eV": 4.46, "magnetic_order": "none"}, "measured": ["Measured at an unlisted temperature: a = 6.480 Å, b = 6.680 Å, c = 7.702 Å and β = 123.11° (Cheng et al., Chemistry of Materials 13, 1841, 2001; COD 4001744). The relaxed volume is 6.9% larger. In the measured cell, the relaxed fractional coordinates put every atom within 0.05 Å of its measured place."], "notes_on_the_results": {"notes": ["Relaxed LiSrBO₃: space group P2_1/c, 24 atoms in the primitive cell, 12.44 Å³ per atom, 3.41 g/cm³", "Neighbours: Li has 5 O at 1.97 to 2.24 Å. Sr has 7 O at 2.55 to 2.77 Å. B has 3 O (2 at 1.39 and 1 at 1.40 Å). O1 has 1 B at 1.40 Å, 2 Li at 2.05 and 2.06 Å and 2 Sr at 2.58 and 2.75 Å. O2 has 1 B at 1.39 Å, 2 Li at 1.97 and 2.14 Å and 2 Sr at 2.55 and 2.62 Å. O3 has 1 B at 1.39 Å, 1 Li at 2.24 Å and 3 Sr (1 at 2.57, 1 at 2.58 and 1 at 2.77 Å). The shortest Li–B distance is 2.40 Å, Li–Li 2.87 Å, Sr–B 3.08 Å, Li–Sr 3.20 Å and Sr–Sr 3.91 Å.", "Formation energy: −2.963 eV per atom, from bcc Li (space group Im-3m), fcc Sr (space group Fm-3m), α-rhombohedral B (space group R-3m) and O₂ molecules.", "Magnetism: no moments survive from a start with parallel spins.", "Band gap (vdW-DF2): 4.25 eV, indirect, from the zone-boundary point k = (0.5, 0, 0) to Γ. The least direct gap is 4.46 eV, at a point near k = (0.02, 0, 0.07). Here k is in the reciprocal axes of the conventional cell."]}, "run_times": {"this_calculation": ["The learned potential PET-MAD, first guess at the structure, which DFT may not use (24 atoms): 10 s on 4 vCPUs (Intel Xeon).", "VASP, vdW-DF2 single point, 2 runs (24 atoms): 2.2 min (16 k-points, spin-polarised, light settings) and 2.7 min (72 k-points) on 32 vCPUs (AMD EPYC).", "The learned potential PET-OMat, finite-difference Hessian to precondition DFT's relaxation (24 atoms): 12 s on 4 vCPUs (AMD EPYC).", "VASP, vdW-DF2 relaxation (24 atoms, 16 k-points, 6 steps): 4.2 min on 32 vCPUs (AMD EPYC).", "VASP, vdW-DF2 single point with band energies (24 atoms, 36 k-points, bands at 112 k-points): 5.0 min on 32 vCPUs (AMD EPYC).", "Together these used 7.5 vCPU-hours."]}}